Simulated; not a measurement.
{"material": "amorphous Ge₃₀Te₃₆Se₃₄", "nominal_atomic_percent": {"Ge": 30.0, "Se": 34.0, "Te": 36.0}, "how_its_cells_were_made": "A learned potential (a NEP) cooled 6 melts of about 100 atoms (starting temperature 1200 K) at 0.7 K/ps, under 0.3 GPa, and another, PET-MAD, annealed them. VASP, in r²SCAN+rVV10 without spin, then relaxed each glass's atoms and volume at 0 K. The melts were cooled under a load, which was chosen to bring six trial glasses near their measured densities. So fast a quench leaves more disorder than a real glass has, and the composition may really crystallise or unmix.", "cell": "Number 2 of 6. One cell's values scatter about the glass's.", "atoms_in_the_cell": {"Ge": 30, "Se": 34, "Te": 36}, "structure": {"method": "A learned potential's quench, last relaxed in r²SCAN+rVV10 by our DFT code.", "cubic_cell_side_angstrom": 14.766, "positions_angstrom": {"Ge": [[7.27, 4.14, 2.55], [4.13, 4.44, 11.69], [10.68, 0.71, 8.18], [4.07, 1.99, 3.16], [7.33, 2.14, 6.54], [2.5, 8.2, 2.25], [8.48, 6.93, 8.09], [13.09, 8.5, 12.34], [0.63, 4.01, 4.4], [4.26, 0.62, 5.32], [9.42, 5.03, 5.54], [7.02, 5.59, 13.01], [10.71, 6.16, 10.81], [7.71, 7.6, 1.09], [8.38, 13.46, 9.37], [7.82, 11.32, 2.62], [10.71, 11.31, 3.64], [0.7, 13.53, 9.33], [6.08, 9.68, 7.72], [12.74, 12.03, 12.14], [1.79, 12.61, 6.49], [13.79, 7.19, 8.95], [14.13, 2.02, 1.29], [2.42, 2.2, 13.68], [12.74, 0.68, 13.01], [3.27, 9.81, 5.01], [1.71, 4.5, 8.26], [8.81, 14.1, 0.68], [5.65, 11.86, 10.32], [11.52, 8.13, 5.81]], "Se": [[4.74, 9.8, 9.69], [4.15, 12.99, 11.77], [14.28, 11.67, 10.33], [6.05, 5.88, 1.5], [5.18, 10.96, 5.88], [12.33, 5.35, 9.14], [1.05, 6.75, 7.69], [8.69, 11.43, 4.85], [6.15, 13.35, 8.53], [11.42, 10.07, 11.78], [6.59, 0.16, 5.22], [8.99, 4.64, 7.94], [2.77, 10.53, 2.77], [11.17, 13.8, 12.2], [9.85, 11.02, 1.41], [1.27, 10.31, 6.21], [12.0, 1.26, 0.45], [2.88, 12.83, 8.56], [13.41, 3.21, 3.27], [0.44, 3.41, 14.55], [11.86, 6.56, 12.87], [5.28, 6.46, 11.42], [8.27, 10.28, 8.09], [0.24, 7.33, 2.16], [7.04, 4.36, 4.92], [6.69, 13.28, 1.87], [9.51, 8.05, 9.9], [3.03, 13.42, 4.62], [0.1, 8.11, 10.83], [9.11, 7.72, 5.86], [3.8, 4.19, 14.02], [14.51, 13.7, 7.1], [12.19, 9.5, 3.96], [6.13, 2.15, 1.92]], "Te": [[3.48, 7.7, 14.6], [0.16, 2.96, 6.75], [9.8, 0.23, 3.35], [9.69, 4.23, 1.63], [13.36, 11.71, 14.69], [3.57, 7.26, 4.53], [8.85, 1.17, 9.96], [2.76, 4.21, 2.9], [6.3, 9.25, 2.5], [8.14, 11.57, 11.27], [2.43, 11.18, 12.48], [1.39, 0.78, 10.89], [6.07, 0.67, 12.8], [9.93, 6.88, 2.3], [12.68, 9.25, 7.83], [5.57, 2.46, 10.75], [9.06, 4.37, 11.59], [7.91, 8.11, 13.36], [0.33, 14.23, 13.02], [1.6, 4.46, 10.86], [12.07, 13.56, 3.74], [4.33, 10.26, 14.33], [0.68, 0.02, 2.31], [4.19, 4.01, 7.51], [10.06, 1.94, 5.85], [3.11, 0.47, 1.15], [3.7, 1.31, 7.8], [13.08, 1.26, 9.22], [7.38, 12.39, 13.93], [8.36, 1.65, 14.11], [0.01, 9.43, 14.16], [0.22, 6.74, 4.69], [5.96, 7.1, 7.44], [12.3, 5.83, 4.91], [10.35, 12.9, 7.81], [12.58, 2.74, 11.44]]}}, "density": {"method": "The volume that VASP's r²SCAN+rVV10 gave after the learned potential's quench.", "known_error": "It was about 4% under the measured density in 32 chalcogenide glasses and films.", "g_per_cm3": 4.88}, "thermal_conductivity": {"method": "Calculated by the harmonic theory of Allen and Feldman, in r²SCAN+rVV10 without spin, by our plane-wave PAW DFT code. That relaxed the cell's atoms again at its volume, to 0.003 eV/Å, and found its force constants by perturbation theory, at 300 eV and Γ. They were interpolated to 4×4×4 wavevectors, with the long-ranged forces of the Born charges. A mode's diffusivity sums its couplings to the others by the heat flux, and we gave that sum's delta function a Gaussian's standard deviation of 0.33 meV, which is four spacings of the lower half of the modes. The modes have Bose–Einstein statistics, and the structure is frozen at every temperature. Anharmonicity, the long free paths of sound waves, any electrons' heat and a film's interfaces are left out.", "known_error": "It usually reads low, and it failed its check on changes. For about 35 chalcogenide glasses and films at room temperature, it gave a median of about 0.75 of the measured value, and 0.6 to 1.15 for eight in ten. Most bulk selenides read about 0.7, as did Ge₂Sb₂Te₅, the best-measured film, while one laboratory's films and two Te-rich glasses mostly read high. It followed the changes among bulk Ge–Ga–Se glasses, but among like tellurides it did worse than assuming none. Other temperatures are unchecked, and many such glasses soften or crystallise below 600 K.", "at_300_k_w_per_m_k": 0.135, "along_x_y_and_z_at_300_k_w_per_m_k": [0.116, 0.136, 0.152], "by_temperature_w_per_m_k": {"100 K": 0.125, "150 K": 0.131, "200 K": 0.133, "250 K": 0.134, "300 K": 0.135, "400 K": 0.135, "500 K": 0.136, "600 K": 0.136}}, "dielectric_response": {"method": "Perturbation theory in r²SCAN+rVV10 by our DFT code, on one shifted k-point, with the ions' part from the harmonic modes at Γ. One soft mode can dominate that part in a cell.", "known_error": "These weren't checked against measurements, and defect levels in a quenched cell's gap can inflate them. In 99 chalcogenide cells the electronic constant was a median 6% above that of a method in VASP, and the static one 9%. In this cell, the program warned that the k-points may be too few for this response.", "electronic_dielectric_constant": 11.6, "static_dielectric_constant": 23.8, "mean_born_charges_e": {"Ge": 2.32, "Se": -1.62, "Te": -0.4}}, "run_times": ["r²SCAN+rVV10 relaxation, perturbation theory with a field and Allen–Feldman sums in our DFT code (100 atoms): 1,303 s on 16 vCPUs (AMD EPYC)."]}